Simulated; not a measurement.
{"formula": "C15H10F5NO", "space_group": "Cc", "property": "Bader charges", "method": {"name": "r²SCAN+rVV10, with Bader's analysis of the density", "program": "our DFT code", "known_error": "In our tests on over 100 crystals, our DFT code's and VASP's mean charges of an element differed by 0.01 e in the median, and by about 0.3 e at most, in perchlorates, where our DFT code's match a calculation with all the electrons."}, "notes": ["Sites are numbered by element in the order of the structure's list, and are given only where an element's atoms differ by 0.05 e or more.", "A Bader charge is not an oxidation state: in a salt it's usually smaller, and in an alloy it also counts how the atoms share the space.", "Our own script averages the atoms' charges, and gives any maximum of the density on a bond between two like atoms of a non-metal or metalloid to those atoms.", "The remaining notes are on the crystal's structure and ground state.", "In a crystal of molecules, the gap in r²SCAN+rVV10 was typically 35 to 45% narrower than by G₀W₀ in our tests."], "values": {"mean_charges_e": {"C": 0.34, "H": 0.09, "O": -1.23, "N": -1.33, "F": -0.67}, "charges_of_unlike_sites_e": {"C1": 1.59, "C2": -0.01, "C3": 0.0, "C4": 0.33, "C5": 0.64, "C6": 0.64, "C7": -0.03, "C8": 0.01, "C9": -0.01, "C10": 0.6, "C11": 0.67, "C12": -0.04, "C13": -0.02, "C14": 0.07, "C15": 0.62, "H1": 0.07, "H2": 0.02, "H3": 0.5, "H4": 0.02, "H5": 0.04, "H6": 0.05, "H7": 0.03, "H8": 0.03, "H9": 0.05, "H10": 0.05}, "mean_basin_volumes_Å3": {"C": 8.9, "H": 6.4, "O": 17.9, "N": 13.1, "F": 15.8}}, "structure": {"cell": {"a": 12.791, "b": 10.776, "c": 9.611, "beta": 105.52}, "sites": [["C", "4a", 0, 0.0175, 0], ["C", "4a", 0.0754, 0.2962, 0.0525], ["C", "4a", 0.1766, 0.2236, 0.0598], ["C", "4a", 0.1739, 0.1066, 0.9956], ["C", "4a", 0.2084, 0.4296, 0.8137], ["C", "4a", 0.2226, 0.3156, 0.7539], ["C", "4a", 0.278, 0.2731, 0.1281], ["C", "4a", 0.2686, 0.0422, 0.993], ["C", "4a", 0.2624, 0.0783, 0.4139], ["C", "4a", 0.2983, 0.4945, 0.8925], ["C", "4a", 0.3259, 0.2677, 0.7726], ["C", "4a", 0.3728, 0.2091, 0.1322], ["C", "4a", 0.368, 0.0949, 0.0638], ["C", "4a", 0.4028, 0.4498, 0.9099], ["C", "4a", 0.4144, 0.3354, 0.8495], ["H", "4a", 0.0395, 0.2696, 0.1392], ["H", "4a", 0.0141, 0.2807, 0.9505], ["H", "4a", 0.0587, 0.0196, 0.8237], ["H", "4a", 0.0935, 0.3952, 0.0628], ["H", "4a", 0.2104, 0.1452, 0.4487], ["H", "4a", 0.2282, 0.0653, 0.2977], ["H", "4a", 0.2823, 0.3648, 0.1759], ["H", "4a", 0.3427, 0.1189, 0.4305], ["H", "4a", 0.4506, 0.2499, 0.1856], ["H", "4a", 0.442, 0.0456, 0.0643], ["O", "4a", 0.0093, 0.0385, 0.1284], ["N", "4a", 0.0724, 0.0503, 0.9276], ["F", "4a", 0.0125, 0.2153, 0.3705], ["F", "4a", 0.1086, 0.4741, 0.7975], ["F", "4a", 0.1368, 0.2507, 0.6814], ["F", "4a", 0.2824, 0.3969, 0.4509], ["F", "4a", 0.3395, 0.1564, 0.7207]], "relaxed_in": "r²SCAN+rVV10", "starting_structure": "a measured one from the Crystallography Open Database"}, "ground_state": {"method": "r²SCAN+rVV10", "program": "our DFT code", "energy_above_hull_meV_per_atom": 331, "magnetic_order": "none"}, "notes_on_the_results": {"notes": ["The basins leave out 4% of the cell, where the density is under 0.001 electrons per bohr³.", "The remaining notes are on the crystal's structure and ground state.", "Its volume ends 9% smaller and its cell's b ends 6% shorter than in the measured structure from which it began. The calculation leaves out thermal and zero-point expansion."]}, "run_times": {"this_property": ["Our DFT code, r²SCAN+rVV10 single point with Bader charges (64 atoms, 75 k-points): 80 s on 16 vCPUs (Intel Xeon)."]}}